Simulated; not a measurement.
{"formula": "Ba3(BO3)(PO4)", "space_group": "P6_3mc", "property": "point defect", "of": {"defect": "O vacancy", "site": ["O", "6c", 0.4786, 0.5214, 0.478]}, "method": {"name": "r²SCAN supercell at one k-point, searched from several starting structures in PBEsol, corrected for its size, and set against HSE06's band edges", "program": "VASP 6.6.1, with our DFT code for the band edges and the permittivity, and pydefect 0.10.1 for the correction", "known_error": "Seven anion vacancies' levels were 0.6 eV from measured ones on average; formation energies were 0.5 eV off for Schottky and Frenkel pairs, nearly all in halides, and a like calculation of neutral oxygen vacancies was 0.8 eV off."}, "notes": ["The remaining notes are on the crystal's structure and ground state.", "The gap in r²SCAN is typically 20 to 30% too narrow, by our tests."], "caution": "Some of these results are doubtful; see the notes after them.", "structure": {"cell": {"a": 5.521, "c": 14.723}, "sites": [["Ba", "2a", 0, 0, 0], ["Ba", "2b", "1/3", "2/3", 0.1213], ["Ba", "2b", "1/3", "2/3", 0.8374], ["B", "2b", "1/3", "2/3", 0.4787], ["P", "2a", 0, 0, 0.2231], ["O", "2a", 0, 0, 0.3276], ["O", "6c", 0.1511, 0.8489, 0.6866], ["O", "6c", 0.4786, 0.5214, 0.478]], "relaxed_in": "r²SCAN", "starting_structure": "a calculated one from the Materials Project"}, "values": {"stable_charges": null, "transition_levels": null, "formation_energy_with_fermi_level_at_valence_band_top_eV": null, "formation_energy_with_fermi_level_in_mid_gap_eV": null}, "ground_state": {"method": "r²SCAN", "program": "our DFT code", "energy_above_hull_meV_per_atom": 29, "magnetic_order": "none"}, "notes_on_the_results": {"notes": ["Charges from +2 to 0 were calculated, in a supercell of 72 atoms whose images lie 9.6 Å apart. There, at one mean-value k-point, away from Γ, VASP relaxed seven defect structures with PBEsol, and then, with r²SCAN, the best at each charge that the defect held. A relaxation stops, often at its first step in the second functional, once it is predicted to gain under 4 meV more in the first or 8 meV in the second, and that gain is counted. One that runs out of steps may have up to 50 meV left. The size correction (after Kumagai and Oba) uses a static permittivity of 9.8 to 13.7 by axis. Of two sites it is on the one that is lowest at a charge of +2, by 2.13 eV in PBEsol. Its other charges were started only there, and on another site its levels may differ.", "The band edges are HSE06's, by our DFT code, 5.0 eV apart. Aligned by the mean electrostatic potential, HSE06's valence-band top lies 0.82 eV below r²SCAN's, and its conduction-band bottom 0.42 eV above r²SCAN's, whose gap is 3.76 eV with the supercell's settings. Unless it is said below, a deep level stays put while those edges move, so its depth changes by that edge's shift.", "The defect's levels aren't settled, since at a charge of +1 a run didn't finish or didn't settle.", "The study goes on without counting those runs of the defect, so none of the numbers below is settled. Started from the distortion around one of the defect's states, the perfect supercell falls by 0.25 eV in PBEsol, and each state's energy may hold a gain of that kind. As the Fermi level rises through the gap, the defect's charge goes from +2 to +1, then 0. (+2/+1) lies 2.84 eV above the valence-band top and 2.16 eV below the conduction-band bottom. (+1/0) lies 3.31 eV above the valence-band top and 1.69 eV below the conduction-band bottom.", "At a charge of +2, its nearest B (at first 1.39 Å away) moves about 0.5 Å outwards. At a charge of +1, with one unpaired electron and 80% of the atoms' spin on one B and two O, its nearest B (at first 1.39 Å away) moves about 0.2 Å outwards. At a charge of 0, its nearest B (at first 1.39 Å away) moves by under 0.05 Å on average.", "Formation energy, not settled: 0.94 eV with the Fermi level in mid-gap (−4.06 eV at the valence-band top and 2.09 eV at the conduction-band bottom), under the conditions of growth that favour the defect most, with a chemical potential, counted from the element at 0 K, of −4.28 eV for O, in equilibrium with solid Ba₃(BO₃)₂ from our own calculations, solid Ba₃(PO₄)₂ from the Materials Project and solid Ba₃(BO₃)P from the Materials Project. Under the conditions that favour it least, it costs 3.18 eV more. Where the energy is below zero, the defect would form until it had moved the Fermi level. These energies put the crystal 29 meV per atom above its competing phases of other formulas, which is within the functional's error, so it is taken as level with them, which narrows the chemical potentials' range or fixes them.", "At a charge of +1 the defect can capture a hole from the valence-band top, which frees 2.84 eV. Its luminescence isn't settled, since its levels aren't, so these numbers are only for information. The atoms then move, by 14.5 amu^½ Å in mass-weighted distance, and give 2.08 eV to phonons, so the emission peaks at 0.76 eV. Of that relaxation, 0.33 eV is the correction for the cell's size, mostly for the ions' polarisation beyond it. The motion and its forces are only those within the cell. By the forces that set off that motion, the phonons' mean energy is 72 meV, and so the Huang–Rhys factor is 29. That makes the band 0.91 eV wide at half its height in the cold, and 0.97 eV at 300 K. The two states' parabolas cross 0.07 eV up, which is the classical barrier to capture without light. Any error in HSE06's gap passes into these energies.", "At a charge of +1 at least one starting structure didn't settle, or rearranged the whole cell, and is left out. It didn't settle on every site, so a lower one may have been missed. No run was made at a negative charge, since the search stops where PBEsol shows no level of the defect's own for more electrons, so such a state isn't ruled out."]}, "run_times": {"this_property": ["Our DFT code, r²SCAN single point (24 atoms, 32 k-points): 15 s on 4 vCPUs (AMD EPYC).", "Our DFT code, HSE06 single point with band energies (24 atoms, 32 k-points, bands at 2 k-points): 1.9 min on 16 vCPUs (AMD EPYC).", "Our DFT code, r²SCAN single point with band energies (24 atoms, 54 k-points, bands at 4 k-points): 24 s on 4 vCPUs (AMD EPYC).", "Our DFT code, r²SCAN DFPT Γ-point phonons, permittivity and Born charges with their ground state (24 atoms, 32 k-points, further k-points of its own for the field's response): 93 s on 16 vCPUs (AMD EPYC).", "pydefect, finite-size charge corrections, 9 runs: 2 to 3 s each on 4 vCPUs (AMD EPYC), summing to 23 s.", "Its runs, timed or not, include those on the perfect crystal, and any on an element, but not those behind its hull of competing phases."]}}